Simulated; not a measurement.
{"formula": "Cs3PdH5", "space_group": "P4/mbm", "property": "Seebeck coefficient against doping and temperature", "of": {"carriers": "holes"}, "method": {"name": "Boltzmann equation at a constant relaxation time, on r²SCAN's bands with spin–orbit coupling", "program": "The DFT code and BoltzTraP2 26.3.1", "known_error": "In our only tests with gaps over 1 eV in r²SCAN, on three oxides and TiCoSb, whose gaps reach 2.2 eV, it fell short of all 14 measured coefficients, typically by a third. Our checks add no k-points between the lines that a note describes, so a value can occasionally be off by several times what they show, above all where many bands cross near an edge, as in a supercell."}, "notes": ["Each mass is that of one parabolic band with as many holes and the same conductivity or Seebeck coefficient.", "The values without an axis are for grains of all orientations side by side.", "While one sign of carrier conducts, the coefficient depends on how the relaxation time changes with energy, and not on its length. The second set of values has scattering in proportion to the density of states, which in doped crystals missed measurements by more, nearly always falling short, and sometimes had the wrong sign.", "The highest power factor is sought among the dopings of 10¹⁷ to 10²¹ per cm³ that give the coefficient the carriers' own sign, and leave the Fermi level within 0.5 eV of the gap.", "Doping only moves the Fermi level in the static crystal's bands, which is crude at 10²¹ per cm³. Phonon drag and polarons are left out, and whether the crystal can be so doped or so heated isn't calculated.", "The remaining notes are on the crystal's structure and ground state.", "The gap in r²SCAN is typically 20 to 30% too narrow, by our tests."], "structure": {"cell": {"a": 8.14, "c": 6.316}, "sites": [["Cs", "2a", 0, 0, 0], ["Cs", "4h", 0.1838, 0.6838, 0.5], ["Pd", "2d", 0, 0.5, 0], ["H", "2b", 0, 0, 0.5], ["H", "8k", 0.3974, 0.8974, 0.1823]], "relaxed_in": "r²SCAN", "starting_structure": "a calculated one from the Materials Project"}, "values": {"net_doping_per_cm3": [1e+18, 1e+19, 1e+20, 1e+21], "seebeck_coefficient_microvolt_per_K": {"300 K": [460, 266, 102, 30], "600 K": [554, 357, 174, 58], "900 K": [612, 415, 225, 82]}, "seebeck_coefficient_with_scattering_by_density_of_states_microvolt_per_K": {"300 K": [410, 218, 64, null], "600 K": [497, 301, 120, 7], "900 K": [548, 351, 162, 20]}, "seebeck_coefficient_by_axis_microvolt_per_K": {"a": {"300 K": [461, 267, 103, 32], "600 K": [556, 359, 176, 61], "900 K": [615, 418, 228, 84]}, "c": {"300 K": [458, 264, 100, 23], "600 K": [550, 354, 169, 50], "900 K": [606, 409, 218, 76]}}, "conductivity_over_relaxation_time_1e18_per_ohm_m_s": {"300 K": [0.035, 0.34, 3.2, 22], "600 K": [0.032, 0.32, 3.0, 21], "900 K": [0.029, 0.28, 2.7, 20]}, "conductivity_over_relaxation_time_by_axis_1e18_per_ohm_m_s": {"a": {"300 K": [0.036, 0.36, 3.3, 24], "600 K": [0.033, 0.33, 3.1, 23], "900 K": [0.03, 0.3, 2.9, 22]}, "c": {"300 K": [0.033, 0.32, 3.0, 18], "600 K": [0.029, 0.29, 2.7, 17], "900 K": [0.026, 0.26, 2.4, 16]}}, "fermi_level_below_the_valence_band_top_eV": {"300 K": [-0.07, -0.01, 0.09, 0.36], "600 K": [-0.2, -0.08, 0.06, 0.35], "900 K": [-0.36, -0.18, 0.02, 0.33]}, "conductivity_mass_in_electron_masses": {"300 K": [0.81, 0.82, 0.87, 1.3], "600 K": [0.89, 0.89, 0.94, 1.3], "900 K": [0.99, 0.99, 1.0, 1.4]}, "seebeck_mass_in_electron_masses": {"300 K": [0.77, 0.77, 0.79, 0.99], "600 K": [0.8, 0.8, 0.82, 0.98], "900 K": [0.84, 0.84, 0.86, 0.95]}, "highest_power_factor_over_relaxation_time_1e10_W_per_m_K2_s": {"300 K": 3.5, "600 K": 9.4, "900 K": 16}, "doping_at_that_power_factor_per_cm3": {"300 K": 6e+19, "600 K": 2e+20, "900 K": 3e+20}, "seebeck_coefficient_at_that_power_factor_microvolt_per_K": {"300 K": 136, "600 K": 135, "900 K": 144}, "gap_of_these_bands_eV": 2.54}, "ground_state": {"method": "r²SCAN", "program": "dft", "energy_above_hull_meV_per_atom": 0, "magnetic_order": "none"}, "notes_on_the_results": {"notes": ["The bands have a gap of 2.54 eV, against a gap of 2.55 eV without spin–orbit coupling.", "Within 0.3 eV of their top, the valence bands have maxima at Z (one valley). Valleys with a barrier of under 15 meV between them count as one. Where two bands cross, the interpolation can make the crossing look like a valley.", "The sums count the calculated bands' states within 1.2 eV of the band edges, with BoltzTraP2's limit on the Fermi function's argument (fd._FD_XMAX) set to 60. For the second set, our script finds the mean squared velocity at each energy in bins of 0.005 meV, on up to eight randomly shifted k-meshes.", "BoltzTraP2 interpolated the bands from 232 k-points that symmetry leaves distinct, and misses further points near the edges by about 2 meV. The crystal's lattice planes lie up to 8.1 Å apart, so each k-point near a band edge was put on a line of 16 across the zone, at right angles to those planes. As a check, the sums were repeated with lines of half as many, with other random shifts. That changes the given tables of Seebeck coefficients and conductivities by 5% or less, with a coefficient's size taken as at least 86 μV/K and at most 500. Any that it changes by over 5%, or doesn't give, is null, as is an axis's coefficient wherever its conductivity is. So is any mass or power factor that rests on one, or itself changes by over 10%, or whose best doping isn't settled."]}, "run_times": {"this_property": ["r²SCAN+SOC single point with band energies, 3 runs (18 atoms, 24 k-points): from 12 s (bands at 18 k-points) to 40 s (bands at 81 k-points) on 16 vCPUs (Intel Xeon), summing to 66 s.", "r²SCAN+SOC single point with band energies (18 atoms, 24 k-points, bands at 157 k-points): 1.8 min on 16 vCPUs (Intel Xeon).", "BoltzTraP2, band interpolation and Boltzmann transport, 2 runs (18 atoms, 10 bands): 7 s (108 irreducible k-points) and 8 s (232 irreducible k-points) on 4 vCPUs (AMD EPYC).", "BoltzTraP2, band interpolation and search for valleys (18 atoms, 10 bands, 81 irreducible k-points): 1 s on 4 vCPUs (AMD EPYC).", "Together these used 47 vCPU-minutes."]}}